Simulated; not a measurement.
{"formula": "Li2MnH5", "space_group": "Pmn2_1", "property": "effective masses", "method": {"name": "r²SCAN without spin–orbit coupling or phonons, as the bare bands' conductivity masses, averaged over each edge's carriers at 300 K", "program": "The DFT code and BoltzTraP2 26.3.1", "known_error": "We have no test on magnets, whose masses depend strongly on the functional."}, "notes": ["A carrier's mass is the harmonic mean over directions.", "The distance to the next band is the least at one k-point, among the states within 0.1 eV of the edge.", "The moments are held in their order, which a real crystal may have lost at 300 K. Another order, even of nearly the same energy, can halve or double a heavy mass.", "Values are capped at 50 mₑ. A heavier mass is only rough, and the interpolation's noise can make it far too light.", "The remaining notes are on the crystal's structure and ground state.", "r²SCAN can choose the wrong magnetic order, or give one to a crystal that really has none."], "caution": "Some of these results are doubtful; see the notes after them.", "structure": {"cell": {"a": 5.415, "b": 8.048, "c": 4.994}, "sites": [["Li", "4b", 0.242, 0.0787, 0], ["Li", "4b", 0.2489, 0.5751, 0.3648], ["Mn", "2a", 0, 0.2394, 0.4831], ["Mn", "2a", 0, 0.7414, 0.8673], ["H", "2a", 0, 0.0578, 0.3167], ["H", "2a", 0, 0.2315, 0.8401], ["H", "2a", 0, 0.4385, 0.5669], ["H", "2a", 0, 0.5643, 0.0385], ["H", "2a", 0, 0.7422, 0.5507], ["H", "2a", 0, 0.9365, 0.7881], ["H", "4b", 0.1861, 0.8116, 0.0973], ["H", "4b", 0.2299, 0.321, 0.2565]], "relaxed_in": "r²SCAN", "starting_structure": "a calculated one from the Alexandria database"}, "values": {"electron_mass_mₑ": 2.8, "electron_masses_by_direction_mₑ": {"along a": 1.4, "along c": 4.3, "along b": 7.9}, "electron_density_of_states_mass_mₑ": 4.5, "effective_density_of_conduction_states_at_300_K_per_cm3": 2.4e+20, "distance_to_the_next_conduction_band_of_its_spin_eV": 0.0, "hole_mass_mₑ": 1.3, "hole_masses_by_direction_mₑ": {"along a": 0.44, "along c": "over 50", "along b": "over 50"}, "hole_density_of_states_mass_mₑ": 7.6, "effective_density_of_valence_states_at_300_K_per_cm3": 5.3e+20, "distance_to_the_next_valence_band_of_its_spin_eV": 0.0}, "ground_state": {"method": "r²SCAN", "program": "dft", "energy_above_hull_meV_per_atom": 43, "magnetic_order": "antiferromagnetic", "kind_of_order_is_decided_in_this_method": false}, "notes_on_the_results": {"notes": ["Holes: 0.44 mₑ along a, 51 along c and 150 along b, with a harmonic mean of 1.32. Their density-of-states mass, with all bands and valleys, is 7.61 mₑ. At the edge's own wavevector, the next band of its spin lies 0.04 eV lower. Among the states within 0.1 eV of the edge, that vertical distance falls to zero.", "The gap of these bands, 0.35 eV, is well under HSE06's, 1.47, but HSE06 can overstate the gaps of such compounds, so either may be the nearer.", "The real crystal may be a metal, without these band edges.", "The magnetic cell is twice as large as the crystal's primitive cell. That folds the bands, so the next band can be the same one, brought from another wavevector.", "The remaining notes are on the crystal's structure and ground state.", "The crystal's relaxation began in space group Pnma with 32 atoms in the primitive cell, and didn't keep that symmetry.", "The magnetic order is undecided, since a last start reached a state below the one that is given, and no other orders were tried there.", "Against the structure on which the magnetic orders were first compared, the lowest one's relaxation shifts atoms by up to 0.13 Å.", "Relaxed from the opposed order's symmetrised structure and larger moments, the crystal reaches a state with parallel spins that lies 0.2 meV per Mn below the state that is given, with a gap of about 0.6 eV. So it would distort, and the values are the undistorted crystal's.", "Without a U, the gap in r²SCAN of a compound with moments on an open d shell can be several times too narrow."]}, "run_times": {"this_property": ["r²SCAN single point with band energies, 7 runs (64 atoms, 100 k-points, spin-polarised): from 51 s (bands at 1 k-point) to 4.5 min (bands at 320 k-points) on 16 vCPUs, summing to 18 min.", "BoltzTraP2, band interpolation and Boltzmann transport (64 atoms, 18 bands, 679 irreducible k-points): 15 s on 4 vCPUs (Intel Xeon).", "Together these used 4.9 vCPU-hours."]}}